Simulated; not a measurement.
{"material": "Cu₃Sn with Au on 3 of 30 Cu sites and Sb on 5 of 10 Sn sites", "family": "alloyed compounds of solder joints and wire bonds", "design": {"compound": "Cu3Sn", "pad_additive": "Au", "pad_percent": 10, "solder_additive": "Sb", "solder_percent": 50}, "formula": "Cu27Au3Sn5Sb5", "started_from": "a measured structure of the plain compound (Müller and Lidin, Acta Crystallographica B, 2014; Crystallography Open Database 2310774)", "space_group_of_that_start": "Cmcm", "method": "r²SCAN, at 0 K, with the cell and atoms relaxed and without spin–orbit coupling", "check_against_measurements": {"summary": "For plain compounds the change of volume passed its check against diffraction, where differences between two missed by 1.6 percentage points (root mean square, 106 crystals), or 2.1 for those of Fe and Co (19). So did an additive's effect on it in alloys without Fe or Co, missing by 0.8 in 10 series. The heat was compared with calorimetry on 52 crystals, and on 11 additions, whose effects it missed by 3.7 kJ for each mole of atoms, against a bar of 2.5, and the energy above rivals is unchecked.", "properties": {"change of volume": {"bar": "missed, with an error in an additive's effect of 1.01 percentage points in alloys with Fe or Co, the only ones that missed, against a bar of 1 and 1.7 for predicting no change", "least_change_taken_as_resolved": "2.2 percentage points"}, "heat of reaction": {"bar": "missed, with an error in a change of 11 kJ for each mole of atoms, against a bar of 8 and 27 for predicting no change", "least_change_taken_as_resolved": "11.1 kJ/mol of atoms"}}}, "warnings": "The compound is in the lowest of the ordered structures that were tried, which isn't always the one that is known, and it may form only when hot or under pressure. Most measured compounds of Cu, Ni, Fe and Co give out more heat than is calculated, so a positive heat needn't mean that one doesn't form. The rivals are the elements and a list of binary compounds, calculated in the same way, with no solid solutions or ternary compounds. Phonons aren't tested.", "volume_change_on_forming_from_the_solid_elements_percent": -9.87, "heat_of_formation_kJ_per_mole_of_atoms": 4.5, "energy_above_its_rivals_kJ_per_mole_of_atoms": 7.91, "rivals_lowest_mixture_by_shares_of_the_atoms": {"Cu": 0.675, "Sb": 0.125, "AuSn": 0.05, "AuSn2": 0.15}, "largest_move_of_an_atom_on_relaxing_angstrom": 0.29, "largest_strain_of_the_cells_shape_percent": 2.6, "passes_the_test_of_stability": false, "test_of_stability": "On relaxing, no atom moves by over 0.6 Å and the cell's shape strains by at most 12%. The crystal also lies at most 5 kJ for each mole of atoms above its rivals, or, if the compound without additives already lies above its own rivals, at most 5 kJ more than that.", "volume_cubic_angstrom_per_atom": 14.811, "density_g_per_cm3": 9.835, "structure_before_relaxing": {"cell_angstrom": [[5.5949, 0.0, 0.0], [0.0, 4.3918, 0.0], [-2.7975, 0.0, 24.2193]], "symbols": ["Cu", "Cu", "Cu", "Cu", "Cu", "Cu", "Cu", "Cu", "Cu", "Cu", "Au", "Cu", "Cu", "Cu", "Cu", "Au", "Cu", "Cu", "Cu", "Cu", "Cu", "Cu", "Cu", "Cu", "Cu", "Cu", "Cu", "Cu", "Cu", "Au", "Sb", "Sn", "Sb", "Sn", "Sb", "Sb", "Sn", "Sb", "Sn", "Sn"], "fractional_positions": [[0.9691, 0.5, 0.9382], [0.0309, 0.0, 0.0618], [0.8696, 0.5, 0.7392], [0.1304, 0.0, 0.2608], [0.7692, 0.5, 0.5384], [0.2308, 0.0, 0.4616], [0.6692, 0.5, 0.3384], [0.3308, 0.0, 0.6616], [0.5686, 0.5, 0.1372], [0.4314, 0.0, 0.8628], [0.7775, 0.5, 0.032], [0.2225, 0.0, 0.968], [0.7455, 0.0, 0.968], [0.2545, 0.5, 0.032], [0.1693, 0.5, 0.8318], [0.8307, 0.0, 0.1682], [0.3375, 0.0, 0.1682], [0.6625, 0.5, 0.8318], [0.0683, 0.5, 0.6314], [0.9317, 0.0, 0.3686], [0.4369, 0.0, 0.3686], [0.5631, 0.5, 0.6314], [0.968, 0.5, 0.432], [0.032, 0.0, 0.568], [0.536, 0.0, 0.568], [0.464, 0.5, 0.432], [0.8673, 0.5, 0.2324], [0.1327, 0.0, 0.7676], [0.6349, 0.0, 0.7676], [0.3651, 0.5, 0.2324], [0.4662, 0.5, 0.9324], [0.5338, 0.0, 0.0676], [0.3662, 0.5, 0.7324], [0.6338, 0.0, 0.2676], [0.2661, 0.5, 0.5322], [0.7339, 0.0, 0.4678], [0.1663, 0.5, 0.3326], [0.8337, 0.0, 0.6674], [0.0668, 0.5, 0.1336], [0.9332, 0.0, 0.8664]]}, "structure_after_relaxing": {"cell_angstrom": [[5.5512, 0.0, 0.0219], [0.0, 4.3029, 0.0], [-2.6788, 0.0, 24.792]], "symbols": ["Cu", "Cu", "Cu", "Cu", "Cu", "Cu", "Cu", "Cu", "Cu", "Cu", "Au", "Cu", "Cu", "Cu", "Cu", "Au", "Cu", "Cu", "Cu", "Cu", "Cu", "Cu", "Cu", "Cu", "Cu", "Cu", "Cu", "Cu", "Cu", "Au", "Sb", "Sn", "Sb", "Sn", "Sb", "Sb", "Sn", "Sb", "Sn", "Sn"], "fractional_positions": [[0.95689, 0.5, 0.93154], [0.03274, 0.0, 0.05023], [0.86337, 0.5, 0.74109], [0.14422, 0.0, 0.26796], [0.76982, 0.5, 0.542], [0.22978, 0.0, 0.46053], [0.6778, 0.5, 0.34864], [0.32461, 0.0, 0.65975], [0.58755, 0.5, 0.1416], [0.41696, 0.0, 0.85599], [0.7592, 0.5, 0.02912], [0.20803, 0.0, 0.9607], [0.74119, 0.0, 0.96053], [0.23974, 0.5, 0.0214], [0.15595, 0.5, 0.82735], [0.85987, 0.0, 0.17057], [0.36042, 0.0, 0.17023], [0.65135, 0.5, 0.8274], [0.0619, 0.5, 0.62989], [0.93712, 0.0, 0.37476], [0.44181, 0.0, 0.3732], [0.5591, 0.5, 0.62983], [0.96891, 0.5, 0.4349], [0.03136, 0.0, 0.57196], [0.53589, 0.0, 0.57206], [0.46138, 0.5, 0.43373], [0.89126, 0.5, 0.23677], [0.12598, 0.0, 0.76826], [0.62678, 0.0, 0.76852], [0.38564, 0.5, 0.23595], [0.44924, 0.5, 0.92581], [0.51139, 0.0, 0.06822], [0.35881, 0.5, 0.73094], [0.66236, 0.0, 0.27782], [0.26549, 0.5, 0.53421], [0.73277, 0.0, 0.47077], [0.17014, 0.5, 0.33867], [0.82857, 0.0, 0.66772], [0.09397, 0.5, 0.12717], [0.92067, 0.0, 0.86216]]}, "additives_sites": "One ordered arrangement, the lowest that the learned potential PET-MAD found on relaxing candidates. It also gave the starting volume.", "run_times": ["search of arrangements with the learned potential PET-MAD (40 atoms): 619 s on 16 vCPUs (AMD EPYC).", "r²SCAN relaxation of the cell (40 atoms): 3,231 s on 16 vCPUs (AMD EPYC).", "r²SCAN relaxation of the cell (40 atoms): 4,568 s on 60 vCPUs (Intel Xeon).", "r²SCAN bands in the DFT code (40 atoms): 367 s on 60 vCPUs (Intel Xeon)."]}